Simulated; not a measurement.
{"property": "XPS core-level shifts at a defect", "host": "diamond", "formula": "C", "space_group": "Fd-3m", "defect": "Be on a site of C next to Si on a site of C", "symbol": "Be_C–Si_C(0)", "charge": 0, "series": ["Core-level shifts of Be in diamond", "Core-level shifts of Si in diamond", "Core-level shifts of the host's atoms around a guest on a site of C next to Si on a site of C in diamond"], "method": "Every value is calculated by DFT, and not measured, in the plane-wave PAW program VASP 6.6.1. The cell has 216 sites, on a lattice from r²SCAN in our DFT code, with one mean-value k-point, a cutoff of 410 eV and the PAW files Be_GW, C and Si_GW. The start is the lowest state of this charge in an earlier search of many sites, shapes and spins, in r²SCAN and HSE06. Its relaxation is in the meta-GGA r²SCAN, as a closed shell. That state's bonds, charges and core levels are used to choose at most three atoms, within 5.5 Å of the defect. On that structure, r²SCAN, the screened hybrid HSE06 and the GGA PBEsol give each one's binding energy as the difference of two total energies (ΔSCF), without and with a whole core hole. Its electron leaves the cell, the valence electrons relax, and the atoms and the other core electrons are held. The hole has no spin, and there is no spin–orbit coupling. Such an energy holds a constant of the PAW file, so only its shift is given, from a reference in the same supercell. Our own code aligns each cell with the perfect one by its far atoms' core levels, and takes out the potential of a charged defect's images, as Kumagai and Oba's point charges (Phys. Rev. B 89, 195205) in the crystal's calculated static permittivity. The warm-ups start from neutral atoms' density, which in a charged cell draws a harmless warning from VASP's mixer (BRMIX).", "definitions": "A positive shift is to a higher binding energy. It's that between two peaks of one sample, with one Fermi level, in the limit of few defects. A defect that moves the Fermi level also moves all the peaks together, which isn't counted. A charged defect's own potential is counted, with no screening by free carriers or by a nearby defect of the other sign. The initial-state part is from the Kohn–Sham core level in the ground state, and the screening part is the rest, which is negative where the electrons screen the hole better than at the reference. The final state is the one that an SCF with a closed shell reached, and there are no satellites, widths or intensities. Few atoms lie beside a dilute defect, so a shift doesn't show that its peak could be seen. A small v is a vacancy.", "lab_check": "This method missed its lab check, whose mark was a mean miss of 25%. On 36 shifts of a host's atom with one or two known bonds changed, r²SCAN's mean miss was 0.63 eV, or 56% of the measured shifts' mean size (59% in HSE06 and 52% in PBEsol). Of the 34 that were measured at 0.3 eV or more, it gave 33 the right sign and 1 almost no shift, but it gave the smaller shift of Si–H in silicon the wrong sign. All are lines of O, C, Si, Ge or As, so no metal's line was checked, and none was measured at a lone defect in a bulk crystal. They are of the same bond at a surface, at an interface or in a film, where its strain, screening and charge differ. Our shift was too large in 13 of the 14 where our defect was charged (mostly O–H), and too small in 15 of the 22 where it was neutral. On 6 shifts between two forms of a guest, mostly in heavily doped or implanted samples, r²SCAN's mean miss was 2.55 eV (89%), with every sign right. Most of that miss is from two shifts in SiO₂ between forms of opposite charge, which it made about 2.5 times too large.", "known_error": "In our tests in r²SCAN, a cell about twice as large moved 35 shifts at 16 charged defects by a mean 0.02 eV (1.5% of their mean size) and at most 0.08, and 12 shifts at 6 neutral ones by a mean 0.04 eV (6%) and at most 0.15, at a deep defect in silicon. A cutoff of 600 eV with harder PAW files for the light elements moved 20 shifts by a mean 0.01 eV (0.7%). Like atoms' core levels in the perfect cells differ by up to 0.04 eV, and mostly by under 0.01, so a shift of under 0.1 eV means little. Searching 61 defects again, with three times the random moves, found a lower state at 7 of their 183 stable charges (4%).", "notes": ["With one k-point, atoms that should be alike beside a deep defect in silicon can differ in their places and shifts, and the most shifted of them is the one given. This host has shown the same error.", "For Be 1s, r²SCAN's initial-state shifts are rough, and so are its screening parts. The whole shifts aren't affected.", "In our tests on a few gas molecules, the frozen core of this PAW file for Si made Si 2p shifts about 10% larger than all-electron ΔSCF's in PySCF with bonds to F or Cl, and about 20% with bonds to O."], "lines": [{"line": "Be 1s", "atom": "Be1", "which": "the defect's own Be", "neighbours_in_r²SCAN": "6 C at 1.62 to 1.95 Å and 1 Si at 1.95 Å", "against": "the line of Be_C(-2) in the same crystal", "shift_eV": {"r²SCAN": 6.68, "HSE06": 6.8, "PBEsol": 6.42}, "agreement_between_methods": "The three methods agree on the sign. They span 0.38 eV, or 6% of their mean size.", "parts_in_r²SCAN_eV": {"initial_state": 6.65, "screening": 0.03}, "alignment_and_images_included_in_r²SCAN_eV": 1.35, "reference_sites_in_r²SCAN": [{"neighbours": "4 C at 1.64 to 1.65 Å"}]}, {"line": "Si 2p", "atom": "Si2", "which": "the defect's own Si", "neighbours_in_r²SCAN": "6 C at 1.80 to 2.27 Å and 1 Be at 1.95 Å", "against": "the line of Si_C(0) in the same crystal", "shift_eV": {"r²SCAN": 0.91, "HSE06": 1.03, "PBEsol": 0.84}, "agreement_between_methods": "The three methods agree on the sign. They span 0.19 eV, or 21% of their mean size.", "parts_in_r²SCAN_eV": {"initial_state": 1.23, "screening": -0.32}, "alignment_and_images_included_in_r²SCAN_eV": -0.02, "reference_sites_in_r²SCAN": [{"neighbours": "4 C at 1.72 Å"}]}, {"line": "C 1s", "atom": "C8", "which": "the C whose bonds the defect changes most, or one of several such, which is on or near a site of its own, 1.8 Å from the nearest part of the defect", "neighbours_in_r²SCAN": "3 C at 1.52 to 1.54 Å and 1 Si at 1.80 Å", "against": "the line of C in the perfect crystal", "shift_eV": {"r²SCAN": -1.37, "HSE06": -1.39, "PBEsol": -1.32}, "agreement_between_methods": "The three methods agree on the sign. They span 0.07 eV, or 5% of their mean size.", "parts_in_r²SCAN_eV": {"initial_state": -1.36, "screening": -0.01}, "alignment_and_images_included_in_r²SCAN_eV": 0.06, "reference_sites_in_r²SCAN": [{"neighbours": "4 C at 1.54 Å"}]}], "structure_in_r²SCAN": {"shape": "One Be lies 0.79 Å from a 4-fold site of C, with 6 C at 1.62 to 1.95 Å and 1 Si at 1.95 Å. One Si lies 0.38 Å from a 4-fold site of C, with 6 C at 1.80 to 2.27 Å and 1 Be at 1.95 Å. Those two atoms are 1.95 Å apart.", "largest_force_eV_per_Å": 0.03, "triplet_above_the_closed_shell_at_this_structure_and_k_point_eV": 3.89, "nearest_and_most_shifted_atoms": {"columns": "atom, x, y and z (Å from the defect's middle), and initial-state shift (eV; Be 1s, C 1s and Si 2p) from its own site in the perfect crystal, or for one of the defect's own atoms from its reference", "rows": ["Be1 0.563 -0.563 0.563 +6.65", "Si2 -0.563 0.563 -0.563 +1.23", "C3 -0.925 -1.017 1.016 -0.83", "C4 1.017 0.925 1.016 -0.83", "C5 1.018 -1.018 -0.925 -0.84", "C6 0.224 1.709 -1.709 -1.36", "C7 -1.708 -0.224 -1.708 -1.36", "C8 -1.709 1.709 0.223 -1.36", "C9 1.896 -0.079 1.895 +0.75", "C10 0.078 -1.896 1.896 +0.75", "C11 1.897 -1.896 0.077 +0.74", "C12 0.987 -0.987 2.783 +0.52", "C13 0.988 -2.783 0.987 +0.52", "C14 2.784 -0.987 0.986 +0.52", "C15 -0.795 2.604 1.045 -0.17", "C16 -2.604 0.795 1.045 -0.17"]}, "references": {"Be_C(-2)": "One Be lies on a 4-fold site of C, with 4 C at 1.64 to 1.65 Å.", "Si_C(0)": "One Si lies on a 4-fold site of C, with 4 C at 1.72 Å."}, "primitive_cell_Å": ["0.0000 1.7799 -1.7799", "-1.7799 -1.7799 0.0000", "0.0000 1.7799 1.7799"], "supercell_matrix": [[-3, 0, 3], [-3, 0, -3], [-3, -6, -3]], "nearest_image_Å": 10.7}, "run_times": ["r²SCAN relaxation in VASP, with core levels and a triplet's single point, 2 runs (216 atoms): 296 to 461 s each on 16 vCPUs (AMD EPYC, Intel Xeon).", "r²SCAN relaxation of the perfect cell in VASP, with core levels and Bader charges (216 atoms): 156 s on 16 vCPUs (AMD EPYC).", "r²SCAN relaxation in VASP, with core levels, a triplet's single point and Bader charges (216 atoms): 265 s on 16 vCPUs (AMD EPYC).", "r²SCAN single point in VASP, and its Bader charges in critic2 (216 atoms): 141 s on 16 vCPUs (AMD EPYC).", "r²SCAN single points without a core hole and with each, in VASP, from a semilocal warm-up, 4 runs (216 atoms): 120 to 500 s each on 16 vCPUs (AMD EPYC, Intel Xeon).", "HSE06 single point without a core hole, in VASP, from a semilocal warm-up, 4 runs (216 atoms): 224 to 563 s each on 16 vCPUs (AMD EPYC, Intel Xeon).", "HSE06 single point with a core hole, in VASP, from a semilocal warm-up, 6 runs (216 atoms): 265 to 536 s each on 16 vCPUs (AMD EPYC, Intel Xeon).", "PBEsol single points without a core hole and with each, in VASP, from a semilocal warm-up, 4 runs (216 atoms): 107 to 298 s each on 16 vCPUs (AMD EPYC, Intel Xeon).", "PBEsol single point without a core hole, in VASP, from a semilocal warm-up (216 atoms): 80 s on 16 vCPUs (AMD EPYC)."]}